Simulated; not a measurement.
{"formula": "BaZn2(BO3)2", "space_group": "P2_12_12_1", "property": "band gap under pressure", "method": {"name": "r²SCAN, from cells of slightly less and more volume with the shape and atoms relaxed, at 0 K", "program": "dft", "known_error": "In our tests of r²SCAN on nine mostly stiff crystals without moments, the gap's dE/d ln V was on average 1.0 eV from the measured one and its dE/dP 7 meV per GPa, though a soft crystal's error per GPa can be many times that."}, "notes": ["The remaining notes are on the crystal's structure and ground state.", "The gap in r²SCAN is typically 20 to 30% too narrow, by our tests."], "structure": {"cell": {"a": 4.922, "b": 9.307, "c": 12.131}, "sites": [["Ba", "4a", 0.0306, 0.1047, 0.271], ["Zn", "4a", 0.0473, 0.1302, 0.6052], ["Zn", "4a", 0.0497, 0.3417, 0.0314], ["B", "4a", 0.0303, 0.166, 0.8337], ["B", "4a", 0.0598, 0.4105, 0.5067], ["O", "4a", 0.0372, 0.8342, 0.9054], ["O", "4a", 0.0867, 0.9386, 0.0861], ["O", "4a", 0.0997, 0.5932, 0.748], ["O", "4a", 0.1219, 0.7495, 0.5926], ["O", "4a", 0.1692, 0.5394, 0.0128], ["O", "4a", 0.1922, 0.8335, 0.3425]], "relaxed_in": "r²SCAN", "starting_structure": "a measured one from the Crystallography Open Database"}, "values": {"gap_slope_with_pressure_meV_per_GPa": 42.4, "gap_slope_with_log_volume_eV": -3.1, "least_direct_gap_slope_with_log_volume_eV": -3.78, "hydrostatic_bulk_modulus_GPa": 73.3}, "ground_state": {"method": "r²SCAN", "program": "dft", "energy_above_hull_meV_per_atom": 5, "band_gap_eV": 3.96, "magnetic_order": "none"}, "notes_on_the_results": {"notes": ["With 2% less and more volume (steps of 0.02 in ln V), and the shape and atoms relaxed, the pressure changes by +1.53 and −1.40 GPa, which is a bulk modulus of 73.3 GPa. Each 1% of volume changes a by 0.18%, b by 0.78% and c by 0.04%.", "The r²SCAN gap changes by +60 meV when squeezed and by −64 meV when stretched, so dE/d ln V is −3.10 eV and dE/dP is 42.4 meV per GPa.", "The least direct gap changes by +74 meV when squeezed and by −77 meV when stretched, so its dE/d ln V is −3.78 eV and its dE/dP is 51.6 meV per GPa."]}, "run_times": {"this_property": ["r²SCAN relaxation in a fixed cell, 8 runs (44 atoms, 72 k-points): from 39 s (1 step) to 93 s (6 steps) on 16 vCPUs (AMD EPYC), summing to 9.1 min.", "r²SCAN single point with band energies, 3 runs (44 atoms): from 25 s (16 k-points, bands at 28 k-points) to 30 s (24 k-points, bands at 29 k-points) on 16 vCPUs (AMD EPYC), summing to 83 s.", "Together these used 2.8 vCPU-hours."]}}